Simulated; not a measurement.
{"formula": "LaY3O6", "space_group": "Ia-3", "property": "a calculation that gave no result", "of": {"calculation": "a search for hops in a learned potential", "settings": {"ion": "O", "by": "interstitial"}}, "method": {"name": "a search for hops in a learned potential, for the crystal as relaxed in r²SCAN", "program": "UPET 0.3.1, and the DFT code"}, "notes": ["The remaining notes are on the crystal's structure and ground state.", "The gap in r²SCAN is typically 20 to 30% too narrow, by our tests."], "structure": {"cell": {"a": 10.801}, "sites": [["La", "8a", 0, 0, 0], ["Y", "24d", 0.2787, 0, 0.25], ["O", "48e", 0.1046, 0.1466, 0.6312]], "relaxed_in": "r²SCAN", "starting_structure": "an ordered model of a disordered alloy, made by putting other elements into a structure from the Materials Project or the Crystallography Open Database and relaxing it with the learned potential PET-OMat"}, "ground_state": {"method": "r²SCAN", "program": "dft", "energy_above_hull_meV_per_atom": 26, "magnetic_order": "none"}, "notes_on_the_results": {"notes": ["No barrier is given for interstitial O, since the search in the learned potential failed to reach the saddle of a hop that may decide the barrier, and a second search, in PET-OMat, gave no sound path either. So DFT had no sound path to calculate. The search ran in the learned potential PET-MAD, in a supercell of 80 atoms that repeats every 10.8 Å, with the crystal's lattice held. The interstitial and its saddles were then relaxed again in a cell of 320 atoms (18.7 Å), whose energies are given. The potential has no notion of charge. The interstitial can rest in several forms. Form A is at (0.14, 0.14, 0.14), with 3 Y at 2.23 Å and 1 La at 2.34 Å. Form B, which is 2.63 eV higher, is at (0.18, 0.02, 0.42), with 1 O at 1.45 Å. Form C, which is 2.62 eV higher, is at (0.28, 0.36, 0.37), with 2 Y at 2.22 Å and 1 O at 1.48 Å. Form D, which is 2.65 eV higher, is at (0.58, 0.04, 0.22), with 1 O at 1.46 Å. Form E, which is 1.75 eV higher, is at (0.25, 0.49, 0.00), with 2 Y at 2.24 to 2.47 Å and 2 La at 2.48 to 2.54 Å. Energies are counted from the interstitial's lowest form. The interstitial's lowest hops are one from form A to form E, of 2.40 Å, with its saddle at 1.92 eV; one from form E to form B, of 1.13 Å, at 2.20 eV in the smaller cell; one from form A to form C, of 0.88 Å, at 2.62 eV; one from form C to form B, in which 2 atoms move together, by 1.50 and 1.25 Å, at 2.80 eV (1.69 in the smaller cell); one from form B to form D, in which 2 atoms move together, by 1.25 and 1.19 Å, at 2.84 eV (1.72 in the smaller cell). A saddle that is given only for the smaller cell couldn't be followed into the larger. Of 11 candidate hops, 5 were followed to a saddle. As the potential relaxes them, without DFT, the hops that it followed to a saddle cross the crystal in all three directions at 1.92 eV, which is at best an upper limit. That figure doesn't count as a value. Halfway along, and roughly relaxed by the potential in the smaller cell, one hop whose saddle wasn't reached lies at 1.33 eV (though its saddle is probably over 1.52). The search broke down there, so that is no result. Its band had its highest image at 12.02 eV when given up, which is no result either. The search was then repeated with PET-OMat as the potential. As the potential relaxes them, without DFT, the hops that it followed to a saddle cross the crystal in all three directions at 1.81 eV, which is at best an upper limit. That figure doesn't count as a value. Halfway along, and roughly relaxed by the potential in the smaller cell, 2 hops whose saddles weren't reached lie at 0.25 eV (though its saddle is probably over 0.43) and 0.66 eV. The search broke down there, so that is no result. Their bands had their highest images at 5.96 eV and 5.65 eV when given up, which is no result either. Every barrier, place, length and energy here, but the perfect crystal's, comes from structures that the learned potential relaxed and DFT didn't. Fixed settings of the search for hops, unless a run says otherwise: BFGS relaxes the defect's forms to 0.015 eV/Å or for 150 steps, whichever comes first. A band starts with 5 to 9 images between its ends, and has springs of 1 eV/Å² and the improved tangent. FIRE moves it to 0.3 eV/Å or for 25 steps, and then, with its top image climbing and looser limits for the others, to 0.04 eV/Å or for 80 steps. A band that passes a resting place is split there. A top image that hasn't settled is then moved on its own, by BFGS. A hop is given up if its ends relax to other places, if over 0.12 eV/Å is left on its top image, or if an atom jumps over 2.2 Å between images. In a larger cell BFGS relaxes each form and saddle to 0.01 eV/Å or for 110 steps, with a saddle kept from moving along its band. Any band still running 120 minutes into the search is stopped, and so is any relaxation at 180 minutes. Within one search, any second potential only recalculates the energies, with no atom moved, and its figures aren't given here."]}, "run_times": {"this_calculation": ["The learned potential PET-MAD, relaxations and nudged elastic bands for an interstitial's hops (81 atoms, at least 5 paths, minima and saddles relaxed again with 321 atoms): 35 min on 16 vCPUs (AMD EPYC).", "The learned potential PET-OMat, relaxations and nudged elastic bands for an interstitial's hops (81 atoms, at least 9 paths, minima and saddles relaxed again with 321 atoms): 19 min on 16 vCPUs (AMD EPYC).", "Together these used 14 vCPU-hours."]}}